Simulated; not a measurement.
{"formula": "NaTlF4", "space_group": "P4/mmm", "property": "band gap", "method": {"name": "HSE06, without phonons or spin–orbit coupling, but for the values that name the coupling", "program": "dft", "known_error": "In our tests on 150 semiconductors to which it gave 1 to 4 eV, HSE06 missed the measured gap by 0.3 eV on average, and was up to about 1 eV too narrow in ionic ones."}, "notes": ["The change that spin–orbit coupling makes to the gap is from HSE06 made self-consistent with it."], "caution": "The crystal's structure or ground state is in some doubt; see the notes after the results.", "values": {"band_gap_eV": 3.95, "gap_type": "indirect", "valence_top_at": "A", "conduction_bottom_at": "Γ", "least_direct_gap_eV": 4.11, "least_direct_gap_at": "Γ", "band_gap_with_spin_orbit_eV": 3.95, "least_direct_gap_with_spin_orbit_eV": 4.05}, "structure": {"cell": {"a": 3.763, "c": 5.466}, "sites": [["Na", "1a", 0, 0, 0], ["Tl", "1d", 0.5, 0.5, 0.5], ["F", "4i", 0, 0.5, 0.2646]], "relaxed_in": "r²SCAN", "starting_structure": "a calculated one, made by putting other elements into a structure from the Materials Project or the Crystallography Open Database and relaxing it with the learned potential PET-OMat"}, "ground_state": {"method": "r²SCAN", "program": "dft", "energy_above_hull_meV_per_atom": 0, "band_gap_eV": 2.66, "band_gap_with_spin_orbit_eV": 2.68, "magnetic_order": "none"}, "notes_on_the_results": {"notes": ["The remaining notes are on the crystal's structure and ground state.", "Learned potentials relaxed some other structures of this formula and put them higher, and DFT didn't calculate them, so one may still be lower."]}, "run_times": {"this_property": ["HSE06 single point with band energies, 2 runs (6 atoms): 7 s (75 k-points, bands at 2 k-points) and 10 s (108 k-points, bands at 5 k-points) on 16 vCPUs (Intel Xeon).", "HSE06+SOC single point with band energies (6 atoms, 75 k-points, bands at 2 k-points): 24 s on 16 vCPUs (Intel Xeon).", "Together these used 11 vCPU-minutes."]}}